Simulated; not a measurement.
{"subject": "Diffusion of one H adatom on Al(110)", "series": ["Adatoms on Al(110), in which the adatom changes", "H adatoms on metals' fcc (110) faces, in which the substrate's metal changes"], "substrate": "The cell has Al₈₄ and one adatom, in 11.28 × 11.97 Å at 90°, and is 24.0 Å high. It was cut from the fcc crystal (a = 3.990 Å in r²SCAN+rVV10), with close-packed rows along x, and its lowest 36 atoms are held. The clean slab was relaxed in each semilocal method, also from one random shake, which found nothing lower by over 0.02 eV. No other reconstruction was tried, whatever the real face does.", "method": {"r²SCAN+rVV10": "Plane-wave PAW in the DFT code, with a cutoff of 510 eV (the middle of a smooth one), 3 × 3 k-points centred on Γ, Gaussian smearing of 0.15 eV extrapolated to zero, and a dipole correction. Sites and saddles were run without spin, unless a test of each found a lower magnetic state. Each site and saddle is converged to 0.03 eV/Å on DFT's own forces, and each saddle's DFT curvature along its path is negative or nearly zero, unless a doubt says otherwise. Forces had an SCF tolerance of 1e-6 eV an atom, which is looser than the default. Each energy had the default, and the program's search for lower electronic states.", "PBEsol": "Converged in the same way at its own lattice constant (+0.6%), with a cutoff of 510 eV. Its points began at r²SCAN+rVV10's, and it had no search of its own for other sites or paths.", "RPBE": "Converged in the same way at its own lattice constant (+1.9%), with a cutoff of 510 eV. Its points began at r²SCAN+rVV10's, and it had no search of its own for other sites or paths.", "search": "The learned potential PET-MAD-S v1.6.0, corrected to this case's 15 r²SCAN+rVV10 points, proposed the structures. From 7 unlike places it found 3 sites and traced 6 paths between sites. Exchange with the surface's atoms isn't covered. Every energy here is DFT's, but which sites a saddle joins, and the stability of each point in other directions, rest on that corrected potential.", "left_out": "The energies have no zero-point or thermal part, and no spin–orbit coupling. The cell is neutral, and the surface has no defects but those named."}, "known_errors": ["Against 87 measured barriers on flat faces, mostly of metals, r²SCAN+rVV10's median error is 26% (0.08 eV), more often too high than too low, which misses our mark of 20%. Between cases that share an adatom or a substrate and differ by over 0.1 eV, it has the right order in 169 of 186 pairs, with a mean error of 47% of the mean difference. The measurements have errors too, and those of different laboratories sometimes differ severalfold. On the 67 that all three have, the median errors are 25% in r²SCAN+rVV10, 26% in PBEsol and 19% in RPBE.", "Against 26 measured adsorption energies of metal atoms, nearly all on metals, r²SCAN+rVV10's median error is 26% (0.53 eV; always guessing the measured median gives 15%), and it binds too strongly in 21. That misses our mark of 10%.", "A harder search from other starts, begun on another potential, was made for 24 random cases of this sort. It changed none of 31 barriers by over 0.03 eV, and 2 more had a value in only one of the searches. Rearranged structures are only met by chance, and it met one over 0.1 eV below the usual search's lowest in 1 of those cases. In one its lowest site was 1.6 eV (20%) higher.", "In 15 random cases on flat metals, two more layers with a finer k-mesh and more vacuum changed barriers by a mean of 0.01 eV (2% of their mean size) and at most 0.03 eV, and adsorption energies by a mean of 0.04 eV (1% or less of their mean size) and at most 0.14 eV. In 1 case the larger cell gave no barrier. In one more the two cells' lowest sites were unlike structures, 2.8 eV apart.", "In 11 random cases on flat metals, a wider cell changed barriers by a mean of 0.01 eV (3% of their mean size) and at most 0.07 eV, and adsorption energies by a mean of 0.04 eV (1% of their mean size) and at most 0.11 eV. In one more the two cells' lowest sites were unlike structures, 1.1 eV apart."], "meanings": "An adsorption energy is from the clean slab and the free atom, and is negative where the atom binds. A barrier for hopping is the highest saddle on the lowest route that was found from the adatom's lowest site to a copy of it, less that site's energy. A structure counts as rearranged, and not as a site, if an atom of the slab has left its place, or if the adatom lies over 2 Å below where it would touch the slab from above (by covalent radii).", "energies_eV": {"barrier for hopping, in the easiest direction": {"r²SCAN+rVV10": 0.292, "PBEsol": 0.212, "RPBE": 0.312}, "barrier for hopping, in any other direction": {"r²SCAN+rVV10": 0.425, "PBEsol": 0.289, "RPBE": 0.389}, "adsorption energy": {"r²SCAN+rVV10": -2.465, "PBEsol": -2.403, "RPBE": -2.316}}, "agreement_between_methods": ["The barrier for hopping spans 0.100 eV among these 3 methods, or 37% of their mean size.", "The adsorption energy spans 0.149 eV among these 3 methods, or 6% of their mean size.", "They agree on the sign of each energy that more than one of them gives."], "rates_per_second": {"about": "At 25, 100, 250 and 400 °C, for crossing one copy of that saddle from the site that its barrier counts from, by transition-state theory with no tunnelling or recrossing. Every method takes r²SCAN+rVV10's prefactors, which treat the adatom alone, on a held slab, as a quantum harmonic oscillator. The prefactors haven't been checked against measurements, and an error of 0.1 eV in a barrier changes a rate 49-fold at 25 °C and 5.6-fold at 400 °C.", "hopping, in the easiest direction": {"prefactor": "3.9e13, 2.9e13, 2.1e13, 1.8e13 (from vibrations of 10.4, 12.4 and 53.7 THz at the site, and 13.1 and 37.9 THz across the saddle)", "r²SCAN+rVV10": "4.5e8, 3.3e9, 3.3e10, 1.2e11", "PBEsol": "1.0e10, 4.0e10, 1.9e11, 4.8e11", "RPBE": "2.1e8, 1.8e9, 2.1e10, 8.5e10", "fastest_over_slowest": "49, 22, 9.2, 5.6"}, "hopping, in any other direction": {"prefactor": "2.9e13, 2.2e13, 1.7e13, 1.5e13 (from vibrations of 10.4, 12.4 and 53.7 THz at the site, and 15.9 and 38.1 THz across the saddle)", "r²SCAN+rVV10": "1.9e6, 4.1e7, 1.4e9, 9.8e9", "PBEsol": "3.8e8, 2.8e9, 2.8e10, 1.0e11", "RPBE": "7.7e6, 1.3e8, 3.1e9, 1.8e10", "fastest_over_slowest": "2.0e2, 69, 20, 10"}}, "routes_in_r²SCAN+rVV10": {"barrier for hopping, in the easiest direction": "The route runs along the close-packed rows. On the corrected potential the route has 2 moves, of 1.5 and 1.5 Å, and advances by (-2.8, 0.0) Å.", "barrier for hopping, in any other direction": "The route runs across the close-packed rows. On the corrected potential the route has 2 moves, of 2.1 and 2.1 Å, and advances by (0.0, 4.0) Å."}, "sites_and_saddles_in_r²SCAN+rVV10": {"lowest site": {"place": "the site atop an atom", "nearest_neighbours_A": "1 Al at 1.60", "height_over_the_clean_slab's_outermost_atom_A": 1.83, "most_displaced_atom_of_the_slab": "Al, by 0.24 Å", "adatom's_Bader_charge_e": -0.73, "adatom's_Hirshfeld_moment_muB": 0.0, "change_in_the_work_function_eV": 0.17, "atoms_around_the_adatom_A": "H 0.00 0.00 0.00; Al 0.00 0.00 -1.60; Al -2.88 0.00 -1.87; Al 2.89 0.00 -1.87; Al -1.40 1.94 -3.07; Al -1.40 -1.95 -3.07; Al 1.40 1.94 -3.08; Al 1.40 -1.95 -3.07"}, "saddle of the hop in the easiest direction": {"energy_over_the_lowest_site_eV": 0.292, "place": "0.2 Å from a short bridge, on a row", "nearest_neighbours_A": "1 Al at 1.72, 1 Al at 2.01", "height_over_the_clean_slab's_outermost_atom_A": 1.33, "most_displaced_atom_of_the_slab": "Al, by 0.10 Å", "adatom's_Bader_charge_e": -0.85, "adatom's_Hirshfeld_moment_muB": 0.0, "change_in_the_work_function_eV": 0.04, "adatom's_rough_share_of_the_motion_along_the_path": 0.94, "atoms_around_the_adatom_A": "H 0.00 0.00 0.00; Al 1.20 0.00 -1.24; Al -1.57 0.00 -1.26; Al -0.22 1.96 -2.65; Al -0.22 -1.96 -2.65; Al 2.59 1.98 -2.60; Al 2.59 -1.98 -2.60"}, "saddle of the hop in another direction": {"energy_over_the_lowest_site_eV": 0.425, "place": "0.3 Å from a long bridge, in the trough", "nearest_neighbours_A": "1 Al at 1.70", "height_over_the_clean_slab's_outermost_atom_A": 1.24, "most_displaced_atom_of_the_slab": "Al, by 0.38 Å", "adatom's_Bader_charge_e": -0.74, "adatom's_Hirshfeld_moment_muB": 0.0, "change_in_the_work_function_eV": 0.07, "adatom's_rough_share_of_the_motion_along_the_path": 0.59, "atoms_around_the_adatom_A": "H 0.00 0.00 0.00; Al 0.00 1.32 -1.07; Al 0.00 -1.97 -1.11; Al -1.48 -0.32 -2.70; Al 1.48 -0.32 -2.70; Al -2.84 1.60 -1.27; Al 2.84 1.60 -1.27; Al -2.81 -2.25 -1.24; Al 2.81 -2.25 -1.24"}}, "clean_surface": {"work_function_eV": {"r²SCAN+rVV10": 4.03, "PBEsol": 4.01, "RPBE": 3.91}}, "free_atom": {"moment_muB": {"r²SCAN+rVV10": 1.0, "PBEsol": 1.0, "RPBE": 1.0}}, "run_times": ["r²SCAN+rVV10 relaxation of a bulk metal in the DFT code (1 atoms): 7 s on 8 vCPUs (AMD EPYC).", "r²SCAN+rVV10 relaxation of a clean slab (84 atoms): 137 s on 16 vCPUs (AMD EPYC).", "search for sites and paths on the learned potential PET-MAD-S v1.6.0 (85 atoms): 323 s on 8 vCPUs (AMD EPYC).", "r²SCAN+rVV10 single points that steer the search in the DFT code, 3 runs (85 atoms): 12 to 13 s each on one H100.", "search for sites and paths on the learned potential PET-MAD-S v1.6.0, corrected to the DFT points so far, 2 runs (85 atoms): 300 to 308 s each on 8 vCPUs (Intel Xeon).", "r²SCAN+rVV10 points that settle a minimum, and its search for lower states, in the DFT code, 2 runs (85 atoms): 29 s each on one H100.", "r²SCAN+rVV10 points that settle a saddle, and its search for lower states, in the DFT code, 2 runs (85 atoms): 31 to 43 s each on one H100.", "r²SCAN+rVV10 single point of a clean slab, with the search for lower states, in the DFT code (84 atoms): 254 s on 16 vCPUs (Intel Xeon 6975P-C).", "r²SCAN+rVV10 states of a free atom in the DFT code (1 atoms): 43 s on 8 vCPUs (AMD EPYC).", "r²SCAN+rVV10 single points for the adatom's vibrations in the DFT code, 3 runs (85 atoms): 18 to 21 s each on one H100.", "PBEsol relaxation of a bulk metal in the DFT code (1 atoms): 5 s on 8 vCPUs (AMD EPYC).", "PBEsol relaxation of a clean slab, 2 runs (84 atoms): 12 to 55 s each on 16 vCPUs (AMD EPYC).", "PBEsol single point of a clean slab, with the search for lower states, in the DFT code (84 atoms): 16 s on one H100.", "PBEsol states of a free atom in the DFT code (1 atoms): 8 s on 8 vCPUs (AMD EPYC).", "PBEsol points that settle a minimum, and its search for lower states, in the DFT code, 2 runs (85 atoms): 30 to 33 s each on one H100.", "PBEsol points that settle a saddle, and its search for lower states, in the DFT code, 2 runs (85 atoms): 28 to 37 s each on one H100.", "RPBE relaxation of a bulk metal in the DFT code (1 atoms): 6 s on 8 vCPUs (AMD EPYC).", "RPBE relaxation of a clean slab, 2 runs (84 atoms): 13 to 66 s each on 16 vCPUs (AMD EPYC).", "RPBE single point of a clean slab, with the search for lower states, in the DFT code (84 atoms): 19 s on one H100.", "RPBE states of a free atom in the DFT code (1 atoms): 10 s on 8 vCPUs (AMD EPYC).", "RPBE points that settle a minimum, and its search for lower states, in the DFT code, 2 runs (85 atoms): 22 to 23 s each on one H100.", "RPBE points that settle a saddle, and its search for lower states, in the DFT code, 2 runs (85 atoms): 30 to 36 s each on one H100."]}